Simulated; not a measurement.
{"formula": "Ba2HoCu3O6", "space_group": "P4/mmm", "property": "orbital make-up of the electronic states", "method": {"name": "r²SCAN+U (U = 3 eV on Cu), with Löwdin's projections of the states", "program": "our DFT code", "known_error": "In our tests on eleven compounds of Cr to Ni, VASP's U, which acts on other orbitals than our DFT code's, gave the d states 1 to 9 points more of the valence edge, in one made the lowest empty state another band's, and moved the d states' centre up by up to 0.4 eV and the anion's p down by up to 0.6 in the five where those were compared, while another choice of orbitals often changes a share by 10 to 60% of itself."}, "notes": ["Our DFT code projects the states on free atoms' orbitals, made orthogonal by Löwdin's method, and our own script averages over energy, so counts and shares are approximate.", "A shell's centre is the mean energy of the middle 80% of its filled states, over all its element's atoms, and its marks are the means around their 10% and 90% points. Its count includes its share of the bonds, so a formally empty shell has one too.", "What a shell has below the lowest energy that is counted, as in the 2s bands of N, O and F, is left out, so its count can be short.", "Energies are from the valence-band top, and states are counted down to −12 eV, or −17 for Ba 5p. A shell may have gaps between its marks, so its centre is a mean and needn't be a level. Weight in a distant band can pull a mark far out, and the centre too.", "The U lowers the filled states of the shell that it acts on and raises the empty ones, so these figures depend on its size.", "The shares of the highest filled and the lowest empty state are means over any states that are degenerate with them. Those within 0.3 eV can differ, since a flatter band nearby can outweigh that state.", "The rest of the states lies in shells that aren't named, such as most elements' outer s, or in no orbital, as between the atoms. Most metals' empty p shells aren't projected on, so their neighbours' counts and shares take in part of that weight.", "The empty d shell of Ba is projected on for the shares, and not for the counts.", "The d shells of Ba and Ho are wide enough to take in part of the neighbours' states, so their weight in the filled states can be too high.", "These states are calculated without spin–orbit coupling, which would split Ba 5p.", "The remaining notes are on the crystal's structure and ground state.", "Ho is calculated as trivalent, with its 4f electrons held in the core, so their moment and levels are left out. Its PAW file is pslibrary's, regenerated with an added f projector that was set by agreement with VASP.", "In our tests on ten oxides and oxychlorides of divalent Cu, the gap in r²SCAN with a U missed measured ones by 0.4 eV on average, and was from 1.0 too narrow to 0.4 too wide.", "r²SCAN+U can choose the wrong magnetic order, or give one to a crystal that really has none."], "caution": "The crystal's structure or ground state is in some doubt; see the notes after the results.", "values": {"filled_shells": {"Ba 5p": {"electrons_per_atom": 5.9, "centre_eV": -11.43, "lower_mark_eV": -11.7, "upper_mark_eV": -10.4}, "Ho 5d": {"electrons_per_atom": 1.2, "centre_eV": -3.72, "lower_mark_eV": -6.2, "upper_mark_eV": -1.8}, "Cu 3d": {"electrons_per_atom": 9.4, "centre_eV": -3.48, "lower_mark_eV": -5.6, "upper_mark_eV": -1.3}, "O 2p": {"electrons_per_atom": 5.2, "centre_eV": -2.7, "lower_mark_eV": -5.5, "upper_mark_eV": -0.8}}, "shares_within_0.3_eV_of_the_valence_band_top_percent": {"O 2p": 63, "Cu 3d": 30, "Ba 5d": 3, "the rest": 4}, "shares_within_0.3_eV_of_the_conduction_band_bottom_percent": {"Cu 3d": 67, "O 2p": 19, "Ho 5d": 1, "the rest": 14}, "shares_of_the_highest_filled_state_percent": {"O 2p": 67, "Cu 3d": 28, "Ba 5d": 1, "the rest": 4}, "shares_of_the_lowest_empty_state_percent": {"Cu 3d": 69, "O 2p": 14, "Ho 5d": 1, "the rest": 16}}, "structure": {"cell": {"a": 3.846, "c": 11.858}, "sites": [["Ba", "2g", 0, 0, 0.3048], ["Ho", "1a", 0, 0, 0], ["Cu", "1d", 0.5, 0.5, 0.5], ["Cu", "2h", 0.5, 0.5, 0.1364], ["O", "2h", 0.5, 0.5, 0.3472], ["O", "4i", 0, 0.5, 0.119]], "relaxed_in": "r²SCAN+U (U = 3 eV on Cu)", "starting_structure": "a calculated one from the Materials Project"}, "ground_state": {"method": "r²SCAN+U", "program": "our DFT code", "energy_above_hull_meV_per_atom": 0, "magnetic_order_without_4f_moments": "antiferromagnetic"}, "notes_on_the_results": {"notes": ["The highest energy at which Ba 5p holds most of the states is −10.93 eV, and the next band begins 3.65 eV above that.", "The remaining notes are on the crystal's structure and ground state.", "The electrons with a U may settle in several states, and this is the lowest that a search found in this cell."]}, "run_times": {"this_property": ["Our DFT code, r²SCAN+U single point with density of states, 2 runs (24 atoms, 108 k-points, 500-point k-mesh for the density of states, spin-polarised): 41 to 48 s each on 16 vCPUs (AMD EPYC).", "Of these, the runs added for the analysis of the shells (methods run: r²SCAN+U) used 11 vCPU-minutes.", "Of these, the runs added for the analysis of the band edges (methods run: r²SCAN+U) used 13 vCPU-minutes.", "A calculation may also rest on runs that weren't added for it."]}}